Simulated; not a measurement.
{"formula": "MgZr(PO4)2·4H2O", "space_group": "P-1", "property": "relaxed structure and formation energy", "method": {"name": "r²SCAN", "program": "dft", "known_error": "On oxides and halides in our tests, it missed measured formation enthalpies by 0.07 eV per atom and volumes by 1% on average. Its competing phases and elements may have used any of our builds. Put on one zero, their energies agreed within 0.13 meV per atom in nine of ten, but about one magnetic run in fifty ended in another state."}, "notes": ["The hull is built from a list of measured and predicted phases of these elements, in the same method. Most of those were relaxed by a learned potential and then loosely by DFT, which in a few left the potential's cell as it was.", "In our tests the cohesive energies of 22 transition metals missed by 0.4 eV per atom on average, and a compound carries its elements' errors in proportion.", "The formation energy leaves out zero-point energy, which matters with so much hydrogen.", "A label such as Mg1 counts that element's sites, in the structure's order.", "Our list of phases has no other structure of this formula, so none was compared.", "The gap in r²SCAN is typically 20 to 30% too narrow, by our tests."], "structure": {"cell": {"a": 5.259, "b": 9.394, "c": 9.626, "alpha": 97.14, "beta": 92.09, "gamma": 90.56}, "sites": [["Mg", "1a", 0, 0, 0], ["Mg", "1e", 0.5, 0.5, 0], ["Zr", "2i", 0.2436, 0.7529, 0.5096], ["H", "2i", 0.0549, 0.5904, 0.1256], ["H", "2i", 0.0874, 0.7702, 0.8332], ["H", "2i", 0.1778, 0.7405, 0.986], ["H", "2i", 0.2236, 0.1436, 0.8038], ["H", "2i", 0.3029, 0.6605, 0.2007], ["H", "2i", 0.3402, 0.2428, 0.0386], ["H", "2i", 0.4488, 0.3172, 0.1829], ["H", "2i", 0.4402, 0.0558, 0.8689], ["P", "2i", 0.2306, 0.0483, 0.3194], ["P", "2i", 0.2752, 0.4414, 0.6778], ["O", "2i", 0.0161, 0.1578, 0.3481], ["O", "2i", 0.0345, 0.3776, 0.599], ["O", "2i", 0.1604, 0.8138, 0.9223], ["O", "2i", 0.1626, 0.9092, 0.3803], ["O", "2i", 0.2263, 0.6286, 0.1078], ["O", "2i", 0.244, 0.449, 0.8358], ["O", "2i", 0.2636, 0.0145, 0.1622], ["O", "2i", 0.2769, 0.1054, 0.8886], ["O", "2i", 0.3284, 0.5934, 0.6393], ["O", "2i", 0.3557, 0.3347, 0.0981], ["O", "2i", 0.4779, 0.1149, 0.3897], ["O", "2i", 0.502, 0.3428, 0.6378]], "relaxed_in": "r²SCAN", "before_relaxation": {"source": "a measured one from the Crystallography Open Database", "space_group": "P-1", "cell": {"a": 5.305, "b": 9.337, "c": 9.628, "alpha": 97.35, "beta": 91.53, "gamma": 90.51}, "sites": [["Mg", "1a", 0, 0, 0], ["Mg", "1e", 0.5, 0.5, 0], ["Zr", "2i", 0.2464, 0.7523, 0.5096], ["H", "2i", 0.064, 0.588, 0.123], ["H", "2i", 0.08, 0.783, 0.824], ["H", "2i", 0.18, 0.736, 0.978], ["H", "2i", 0.227, 0.14, 0.795], ["H", "2i", 0.297, 0.681, 0.195], ["H", "2i", 0.365, 0.24, 0.053], ["H", "2i", 0.388, 0.344, 0.207], ["H", "2i", 0.425, 0.051, 0.867], ["P", "2i", 0.235, 0.0499, 0.3189], ["P", "2i", 0.2677, 0.4389, 0.6775], ["O", "2i", 0.0155, 0.1542, 0.3525], ["O", "2i", 0.028, 0.3727, 0.6041], ["O", "2i", 0.1533, 0.8122, 0.9181], ["O", "2i", 0.1861, 0.9097, 0.3819], ["O", "2i", 0.229, 0.6299, 0.1065], ["O", "2i", 0.2461, 0.4443, 0.8359], ["O", "2i", 0.2598, 0.0154, 0.1611], ["O", "2i", 0.2695, 0.1058, 0.8851], ["O", "2i", 0.3091, 0.5929, 0.64], ["O", "2i", 0.3623, 0.3369, 0.1053], ["O", "2i", 0.478, 0.1235, 0.3824], ["O", "2i", 0.4952, 0.3454, 0.6314]]}}, "values": {"formation_energy_eV_per_atom": -2.013, "energy_above_hull_meV_per_atom": 0, "cohesive_energy_eV_per_atom": 4.8, "band_gap_eV": 5.15, "gap_is_direct": true, "least_direct_gap_eV": 5.15, "density_g_per_cm3": 2.66, "volume_Å3_per_atom": 9.82, "magnetic_order": "none", "dimensions_of_bonding": 3, "is_polar": false, "nearest_neighbours_Å": {"H–O": 0.97, "P–O": 1.52, "Mg–O": 2.02, "Zr–O": 2.05}, "neighbours": {"Mg1 and Mg2": "6 O at 2.02 to 2.14 Å [MgO₆ octahedron, angles 86 to 94°]", "Zr": "6 O at 2.05 to 2.11 Å [ZrO₆ octahedron]", "H1, H3 and H8": "1 O at 0.98 to 1.00 Å, facing 1 O at 1.68 to 1.72 Å (O–H···O 172 to 175°)", "H2 and H7": "1 O at 0.97 Å, facing 1 O at 2.01 to 2.12 Å (O–H···O 135 to 147°)", "H4": "1 O at 0.97 Å, facing 1 O at 2.65 Å (O–H···O 135°)", "H5 and H6": "1 O at 0.98 Å, facing 1 O at 1.83 Å (O–H···O 159 to 163°)", "P1 and P2": "4 O at 1.52 to 1.55 Å", "O1, O2, O4, O9, O11 and O12": "1 P at 1.53 to 1.55 Å and 1 Zr at 2.05 to 2.11 Å (P–O–Zr 146 to 167°)", "O3, O5, O8 and O10": "2 H at 0.97 to 1.00 Å (105 to 109° apart) and 1 Mg at 2.02 to 2.14 Å", "O6 and O7": "1 P at 1.52 to 1.53 Å and 1 Mg at 2.04 to 2.05 Å"}, "lowest_mixture_of_other_formulas": [{"formula": "MgHPO4·3H2O", "space_group": "Pbca", "share_of_atoms": 0.667, "formation_energy_eV_per_atom": -1.651, "structure_is_from": "the Materials Project"}, {"formula": "Zr2O(PO4)2", "space_group": "Cmce", "share_of_atoms": 0.271, "formation_energy_eV_per_atom": -3.089, "structure_is_from": "the Materials Project"}, {"formula": "H2O", "space_group": "Cmc2_1", "share_of_atoms": 0.062, "formation_energy_eV_per_atom": -1.045, "structure_is_from": "the Materials Project"}], "energy_above_that_mixture_meV_per_atom": -10}, "measured": ["Measured at an unlisted temperature: a = 5.305 Å, b = 9.337 Å, c = 9.628 Å, α = 97.35°, β = 91.53° and γ = 90.51° (Hawthorne and Simmons, Mineralogical Magazine, 2010; COD 9016330). The relaxed volume is 0.3% smaller. In the measured cell, the relaxed fractional coordinates put every atom but H within 0.13 Å of its measured place, and every H within 0.46 Å. A measured place of H is often rough, above all where it was found with X-rays, which hardly see H and put it too near the atom that it is bonded to.", "Measured: volume 9.85 Å³/atom (diffraction)."], "notes_on_the_results": {"notes": ["DFT reaches this structure both by itself and after a learned potential has taken the relaxation's first steps. No distortion of lower symmetry was looked for, except any that an order of spins or orbitals brings, so the crystal may be unstable against one.", "Through its 6 O, each Mg shares corners with 2 P. Through its 6 O, Zr shares corners with 6 P. Through its 4 O, each P shares corners with 1 Mg and 3 Zr.", "The formation energy is relative to hcp Mg, ω-Zr (lower in r²SCAN than its usual form), H₂ molecules, black P (measured enthalpies usually start from red P or else from white P, which lies higher) and O₂ molecules.", "The relaxed crystal is itself among the listed phases, one from the Materials Project, and the Materials Project or the COD lists a sample in its space group.", "No moments survive from a start with parallel spins.", "The band gap is direct, at Γ. The valence bands are as high at the zone-boundary point k = (0, 0.5, −0.5), to within 0.01 eV. Here k is in the reciprocal axes of the conventional cell."]}, "run_times": {"relaxation_and_ground_state": ["The learned potential PET-MAD, first guess at the structure, which DFT may not use (48 atoms): 23 s on 4 vCPUs (Intel Xeon).", "r²SCAN single point, 3 runs (48 atoms): from 18 s to 30 s (both of those: 24 k-points, spin-polarised) on 16 vCPUs, summing to 71 s.", "r²SCAN relaxation, 2 runs (48 atoms): 17 s (16 k-points, 8 steps) and 21 s (24 k-points, 6 steps) on 16 vCPUs (AMD EPYC).", "r²SCAN single point with band energies, 2 runs (48 atoms, 24 k-points): 14 s (bands at 30 k-points) and 32 s (bands at 110 k-points) on 16 vCPUs (AMD EPYC).", "Together these used 43 vCPU-minutes."]}}